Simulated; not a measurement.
{"material": "amorphous CaO on InP", "family": "amorphous insulators on silicon, germanium and other cubic channels", "design": {"channel": "InP", "host": "Ca", "guest": null, "share": 0.3, "nitrogen": 0}, "what": "one periodic stack of amorphous CaO and InP(001), with two interfaces", "formula": "Ca77In48O89P40", "method": "A stack is periodic, with two abrupt interfaces on InP(001), and has no native oxide, interlayer, hydrogen or fixed charge. Both of the channel's faces end in In. The insulator has just enough extra anions to take the electrons of the faces' cut bonds. The insulator was melted and quenched between the faces by the learned potential PET-MAD, with every mass set to 25 u, under restraints that keep the channel whole, its back bonds free of anions, the anions apart and the film unpolarised. Then r²SCAN relaxed it for up to about eight steps at one k-point, with the channel's inner planes held, and lined up the two sides by the potentials at their atoms. The insulator's edges are medians over 6 cells of the glass alone, which PET-MAD quenched and r²SCAN relaxed. They are from PBE0 with 1/ε∞ of exact exchange, in one snapshot of PET-MAD's zero-point and 300 K vibrations. The channel's edges are HSE06's at r²SCAN's lattice, with the valence edge raised as spin–orbit coupling raises r²SCAN's. The code is our DFT code, but for the channel's lattice and spin–orbit shift and the glass's ε∞, which are VASP's.", "check_against_measurements": {"summary": "This method failed its check, against internal photoemission from one group on 12 channels and photoemission from seven groups on silicon. Between channels, a change in the insulator's conduction edge over the channel's valence edge was 0.68 eV off (root mean square), where 0.5 was allowed and predicting no change gives 0.70. A change of insulator was 0.69 eV off for electrons, against 0.64, and 0.87 for holes, against 0.92. Without silica, both were about twice as far off as predicting no change. Against internal photoemission, the conduction edges of insulators other than silica lay 0.5 eV too low on silicon, on average, and 0.5 eV too high on germanium. Barriers for holes were 0.7 eV too high on average, and Al₂O₃'s and HfO₂'s on silicon 0.9 to 2.3 eV too high. Nine of the alloy channels weren't compared, SiGe among them. The channel's gap, which the barrier for electrons subtracts, is unchecked, as are the density, the permittivity and the bonds.", "properties": {}}, "caveats": ["The potential feels no long-range field, and it sets where the ions near the interface end up, and so the interface's dipole. Melting eight pairs again in r²SCAN moved their mean barriers by up to 0.7 eV, and the standard errors leave that out.", "A stack has a gap if r²SCAN gives it over 0.3 eV at its one k-point. The others are averaged in, and the mean is unsound if they are the majority.", "By our own rule, a cell is partly crystallised if its cations' strongest Bragg peak is over half a perfect crystal's. Glassy ones have 0.15 to 0.4 of it, and some lie between.", "The hybrid's gaps of these glasses can miss those of real films by about 2 eV either way. Silica's is 9.9 eV against a measured 8.9 (Afanas'ev and Stesmans, 2000)."], "this_stack": {"electron_barrier_ev": 1.828, "hole_barrier_ev": 1.611, "r2scan_gap_at_one_k_point_ev": 1.713}, "mean_of_all_stacks": {"electron_barrier_ev": 1.958, "hole_barrier_ev": 1.481, "percent_with_a_gap": 100.0}, "partly_crystallised": false, "strongest_bragg_peak_of_the_cations": 0.349, "mean_atom_of_the_channel_faces": {"bonds_to_insulator_anions": 2.125, "bonds_to_insulator_cations": 0.125, "bonds_along_the_face": 0.0, "share_with_under_four_bonds": 0.062}, "largest_force_left_ev_angstrom": 0.336, "quench_ps": 13.8, "structure_from_learned_potential": {"lattice_angstrom": [[11.81, 0.0, 0.0], [0.0, 11.81, 0.0], [0.0, 0.0, 38.94]], "sites_fractional": [["In", 0.013, 0.9948, 0.3729], ["In", 0.2524, 0.2382, 0.3867], ["In", 0.0253, 0.5155, 0.3811], ["In", 0.2382, 0.745, 0.4005], ["In", 0.507, 0.995, 0.3795], ["In", 0.7139, 0.2258, 0.3803], ["In", 0.4779, 0.4857, 0.3719], ["In", 0.7818, 0.7819, 0.3755], ["P", 0.1299, 0.3697, 0.3442], ["P", 0.374, 0.1202, 0.3444], ["P", 0.1408, 0.8567, 0.3441], ["P", 0.3621, 0.638, 0.3454], ["P", 0.6243, 0.3704, 0.3394], ["P", 0.872, 0.1314, 0.3437], ["P", 0.6298, 0.8741, 0.3399], ["P", 0.8812, 0.6219, 0.3429], ["In", 0.0013, 0.2542, 0.3042], ["In", 0.2497, 0.996, 0.3051], ["In", 0.006, 0.7513, 0.3037], ["In", 0.25, 0.5025, 0.305], ["In", 0.4935, 0.2439, 0.3032], ["In", 0.7524, 0.0041, 0.3029], ["In", 0.4956, 0.7461, 0.3043], ["In", 0.7518, 0.5004, 0.3028], ["P", 0.125, 0.125, 0.2654], ["P", 0.375, 0.375, 0.2654], ["P", 0.125, 0.625, 0.2654], ["P", 0.375, 0.875, 0.2654], ["P", 0.625, 0.125, 0.2654], ["P", 0.875, 0.375, 0.2654], ["P", 0.625, 0.625, 0.2654], ["P", 0.875, 0.875, 0.2654], ["In", 0.0, 0.0, 0.2275], ["In", 0.25, 0.25, 0.2275], ["In", 0.0, 0.5, 0.2275], ["In", 0.25, 0.75, 0.2275], ["In", 0.5, 0.0, 0.2275], ["In", 0.75, 0.25, 0.2275], ["In", 0.5, 0.5, 0.2275], ["In", 0.75, 0.75, 0.2275], ["P", 0.125, 0.375, 0.1895], ["P", 0.375, 0.125, 0.1895], ["P", 0.125, 0.875, 0.1895], ["P", 0.375, 0.625, 0.1895], ["P", 0.625, 0.375, 0.1895], ["P", 0.875, 0.125, 0.1895], ["P", 0.625, 0.875, 0.1895], ["P", 0.875, 0.625, 0.1895], ["In", 0.0, 0.25, 0.1516], ["In", 0.25, 0.0, 0.1516], ["In", 0.0, 0.75, 0.1516], ["In", 0.25, 0.5, 0.1516], ["In", 0.5, 0.25, 0.1516], ["In", 0.75, 0.0, 0.1516], ["In", 0.5, 0.75, 0.1516], ["In", 0.75, 0.5, 0.1516], ["P", 0.125, 0.125, 0.1137], ["P", 0.375, 0.375, 0.1137], ["P", 0.125, 0.625, 0.1137], ["P", 0.375, 0.875, 0.1137], ["P", 0.625, 0.125, 0.1137], ["P", 0.875, 0.375, 0.1137], ["P", 0.625, 0.625, 0.1137], ["P", 0.875, 0.875, 0.1137], ["In", 0.9963, 0.9999, 0.0732], ["In", 0.255, 0.2484, 0.0749], ["In", 0.0034, 0.5029, 0.0735], ["In", 0.249, 0.7473, 0.0752], ["In", 0.5001, 0.002, 0.0756], ["In", 0.7613, 0.2402, 0.0753], ["In", 0.5013, 0.5005, 0.0772], ["In", 0.7481, 0.7549, 0.0744], ["P", 0.1478, 0.3852, 0.0346], ["P", 0.3823, 0.126, 0.0354], ["P", 0.1226, 0.87, 0.0365], ["P", 0.386, 0.6302, 0.0387], ["P", 0.631, 0.3713, 0.0419], ["P", 0.879, 0.1249, 0.0299], ["P", 0.6287, 0.8907, 0.0348], ["P", 0.885, 0.6445, 0.0346], ["In", 0.0481, 0.236, 0.9999], ["In", 0.2526, 0.9946, 0.9999], ["In", 0.0124, 0.7744, 0.9873], ["In", 0.3151, 0.479, 0.9976], ["In", 0.5206, 0.247, 0.9993], ["In", 0.7216, 0.0246, 0.9879], ["In", 0.4824, 0.7829, 0.0008], ["In", 0.7526, 0.5056, 0.0092], ["O", 0.281, 0.8919, 0.5952], ["Ca", 0.7861, 0.013, 0.4387], ["O", 0.9599, 0.5703, 0.6711], ["Ca", 0.1928, 0.0768, 0.5564], ["Ca", 0.0354, 0.2753, 0.7833], ["Ca", 0.2695, 0.4796, 0.4343], ["O", 0.5646, 0.5273, 0.4172], ["Ca", 0.97, 0.4248, 0.8494], ["Ca", 0.1917, 0.7448, 0.5718], ["Ca", 0.6401, 0.7567, 0.6108], ["O", 0.7207, 0.3269, 0.4242], ["O", 0.0007, 0.3055, 0.953], ["O", 0.6927, 0.3548, 0.6744], ["O", 0.8457, 0.1185, 0.9156], ["Ca", 0.6379, 0.0362, 0.9026], ["Ca", 0.6534, 0.9086, 0.8246], ["Ca", 0.287, 0.2381, 0.4807], ["O", 0.7059, 0.9225, 0.9455], ["O", 0.5729, 0.5868, 0.89], ["O", 0.8518, 0.9016, 0.4856], ["Ca", 0.5453, 0.9332, 0.7327], ["Ca", 0.1537, 0.2409, 0.6339], ["Ca", 0.8053, 0.9721, 0.7515], ["Ca", 0.6875, 0.0485, 0.5909], ["Ca", 0.9529, 0.9869, 0.5941], ["Ca", 0.0562, 0.3988, 0.7032], ["Ca", 0.0267, 0.842, 0.7791], ["Ca", 0.2809, 0.8477, 0.7236], ["Ca", 0.5411, 0.7159, 0.4308], ["O", 0.5979, 0.7215, 0.8096], ["Ca", 0.0024, 0.0604, 0.6994], ["Ca", 0.626, 0.3072, 0.622], ["O", 0.2734, 0.2408, 0.5389], ["Ca", 0.6447, 0.7557, 0.9173], ["O", 0.9592, 0.2249, 0.8341], ["Ca", 0.917, 0.0306, 0.8302], ["O", 0.2005, 0.4809, 0.4902], ["Ca", 0.0761, 0.7555, 0.9033], ["O", 0.7339, 0.4774, 0.9587], ["O", 0.541, 0.8598, 0.6505], ["O", 0.0171, 0.2331, 0.6739], ["O", 0.1177, 0.1075, 0.3987], ["O", 0.9379, 0.4481, 0.4236], ["Ca", 0.2411, 0.8016, 0.8267], ["O", 0.1628, 0.8377, 0.441], ["O", 0.8065, 0.0793, 0.7008], ["Ca", 0.2633, 0.4251, 0.7677], ["O", 0.138, 0.6009, 0.4114], ["Ca", 0.6407, 0.1802, 0.7069], ["Ca", 0.8006, 0.2354, 0.8634], ["O", 0.7134, 0.8377, 0.7156], ["Ca", 0.9177, 0.764, 0.6281], ["Ca", 0.7363, 0.9413, 0.6661], ["O", 0.6179, 0.1052, 0.4063], ["O", 0.1912, 0.0129, 0.7079], ["Ca", 0.9832, 0.8261, 0.5222], ["O", 0.929, 0.326, 0.5113], ["Ca", 0.0055, 0.4747, 0.4799], ["O", 0.5708, 0.8738, 0.8783], ["Ca", 0.7016, 0.5043, 0.8541], ["Ca", 0.0295, 0.0922, 0.9308], ["Ca", 0.4663, 0.2302, 0.5447], ["O", 0.3857, 0.3638, 0.4001], ["Ca", 0.8124, 0.2925, 0.9417], ["Ca", 0.1878, 0.6775, 0.4787], ["O", 0.2546, 0.3877, 0.6607], ["O", 0.4424, 0.3805, 0.9754], ["Ca", 0.4807, 0.7061, 0.8555], ["Ca", 0.9082, 0.2576, 0.5668], ["O", 0.1629, 0.5393, 0.7297], ["O", 0.8117, 0.3334, 0.6099], ["O", 0.6506, 0.1233, 0.6416], ["Ca", 0.2004, 0.4125, 0.5429], ["O", 0.4897, 0.3573, 0.5866], ["O", 0.6377, 0.0188, 0.7741], ["Ca", 0.9174, 0.7669, 0.4475], ["O", 0.0578, 0.1557, 0.5882], ["O", 0.1225, 0.4372, 0.8104], ["O", 0.9464, 0.4015, 0.7516], ["O", 0.6901, 0.5788, 0.7369], ["O", 0.0226, 0.6427, 0.9539], ["Ca", 0.3724, 0.4623, 0.6185], ["Ca", 0.6852, 0.9605, 0.5168], ["O", 0.4187, 0.4881, 0.7397], ["Ca", 0.8102, 0.4875, 0.647], ["Ca", 0.4273, 0.8922, 0.5507], ["O", 0.0835, 0.9938, 0.5152], ["O", 0.4499, 0.772, 0.7297], ["Ca", 0.0079, 0.2578, 0.4167], ["O", 0.2774, 0.5467, 0.9508], ["Ca", 0.1764, 0.0642, 0.7632], ["Ca", 0.7551, 0.511, 0.4103], ["O", 0.2011, 0.2509, 0.75], ["O", 0.258, 0.7384, 0.8843], ["O", 0.7018, 0.3428, 0.825], ["O", 0.081, 0.7042, 0.8182], ["Ca", 0.7729, 0.418, 0.7743], ["O", 0.7461, 0.7033, 0.4221], ["Ca", 0.2994, 0.1764, 0.6991], ["O", 0.9208, 0.1406, 0.45], ["O", 0.4711, 0.8931, 0.4197], ["Ca", 0.3556, 0.8667, 0.4686], ["O", 0.8267, 0.7252, 0.8971], ["O", 0.5165, 0.6888, 0.9575], ["O", 0.0494, 0.5466, 0.8875], ["O", 0.49, 0.7344, 0.5769], ["O", 0.3465, 0.6441, 0.817], ["Ca", 0.8229, 0.6704, 0.7055], ["O", 0.3478, 0.8691, 0.9759], ["O", 0.1853, 0.3023, 0.4332], ["O", 0.5218, 0.8954, 0.496], ["O", 0.9887, 0.0398, 0.7677], ["O", 0.6976, 0.1017, 0.4818], ["Ca", 0.3192, 0.5408, 0.6941], ["O", 0.2859, 0.1116, 0.6443], ["O", 0.2163, 0.8894, 0.7769], ["O", 0.7772, 0.8903, 0.6085], ["O", 0.2934, 0.7591, 0.5211], ["Ca", 0.0238, 0.5648, 0.7758], ["O", 0.8461, 0.5658, 0.8143], ["Ca", 0.1855, 0.9437, 0.6484], ["Ca", 0.9252, 0.0829, 0.5055], ["Ca", 0.1954, 0.5722, 0.8473], ["O", 0.4731, 0.0845, 0.7024], ["O", 0.1464, 0.1103, 0.9759], ["O", 0.0119, 0.8033, 0.5788], ["Ca", 0.4084, 0.621, 0.5417], ["Ca", 0.0855, 0.6749, 0.6977], ["O", 0.992, 0.9035, 0.8678], ["Ca", 0.7518, 0.6992, 0.7795], ["Ca", 0.8653, 0.9094, 0.9119], ["Ca", 0.5853, 0.4355, 0.7178], ["Ca", 0.4666, 0.0423, 0.6459], ["O", 0.3493, 0.676, 0.4399], ["O", 0.3134, 0.0563, 0.4689], ["Ca", 0.5347, 0.3433, 0.437], ["Ca", 0.3353, 0.7216, 0.9362], ["O", 0.2719, 0.5546, 0.5751], ["O", 0.0131, 0.8932, 0.9473], ["O", 0.9855, 0.931, 0.6519], ["Ca", 0.3844, 0.7577, 0.6314], ["Ca", 0.8708, 0.5647, 0.9218], ["Ca", 0.5734, 0.7073, 0.6898], ["Ca", 0.5425, 0.5078, 0.9411], ["O", 0.001, 0.6671, 0.4895], ["Ca", 0.8353, 0.223, 0.6594], ["O", 0.8379, 0.8601, 0.8031], ["Ca", 0.1352, 0.0179, 0.4547], ["Ca", 0.6276, 0.1923, 0.7989], ["O", 0.7484, 0.6703, 0.6496], ["O", 0.8927, 0.8955, 0.4007], ["O", 0.4548, 0.594, 0.655], ["O", 0.7136, 0.0739, 0.8487], ["Ca", 0.5117, 0.0706, 0.4653], ["Ca", 0.9098, 0.7334, 0.8442], ["Ca", 0.4671, 0.6448, 0.7723], ["O", 0.6427, 0.2953, 0.7512], ["O", 0.831, 0.0813, 0.5558], ["Ca", 0.7894, 0.2629, 0.4744], ["O", 0.6383, 0.1686, 0.9668], ["O", 0.4741, 0.2626, 0.4839], ["O", 0.9635, 0.7218, 0.7405], ["Ca", 0.1072, 0.4798, 0.9389], ["O", 0.5345, 0.0511, 0.5597], ["O", 0.8233, 0.4051, 0.8913], ["O", 0.2347, 0.7656, 0.6718]]}, "structure_after_r2scan": {"lattice_angstrom": [[11.81, 0.0, 0.0], [0.0, 11.81, 0.0], [0.0, 0.0, 38.94]], "sites_fractional": [["In", 0.0058, 0.9941, 0.3734], ["In", 0.244, 0.236, 0.3869], ["In", 0.0189, 0.5119, 0.3809], ["In", 0.2222, 0.7453, 0.4014], ["In", 0.5051, 0.9935, 0.3817], ["In", 0.7103, 0.2261, 0.3803], ["In", 0.472, 0.4808, 0.3721], ["In", 0.7771, 0.7788, 0.3754], ["P", 0.1275, 0.3687, 0.344], ["P", 0.3714, 0.1179, 0.3458], ["P", 0.1368, 0.8571, 0.345], ["P", 0.3594, 0.6376, 0.346], ["P", 0.6216, 0.3702, 0.3393], ["P", 0.8683, 0.1314, 0.3436], ["P", 0.6247, 0.8733, 0.3405], ["P", 0.8791, 0.622, 0.3424], ["In", 0.9996, 0.2528, 0.3041], ["In", 0.2489, 0.9948, 0.3054], ["In", 0.0048, 0.7502, 0.3037], ["In", 0.2494, 0.5017, 0.3051], ["In", 0.4912, 0.2413, 0.3036], ["In", 0.7497, 0.0018, 0.3032], ["In", 0.4934, 0.7434, 0.3043], ["In", 0.7504, 0.4992, 0.3028], ["P", 0.125, 0.125, 0.2654], ["P", 0.375, 0.375, 0.2654], ["P", 0.125, 0.625, 0.2654], ["P", 0.375, 0.875, 0.2654], ["P", 0.625, 0.125, 0.2654], ["P", 0.875, 0.375, 0.2654], ["P", 0.625, 0.625, 0.2654], ["P", 0.875, 0.875, 0.2654], ["In", 0.0, 0.0, 0.2275], ["In", 0.25, 0.25, 0.2275], ["In", 0.0, 0.5, 0.2275], ["In", 0.25, 0.75, 0.2275], ["In", 0.5, 0.0, 0.2275], ["In", 0.75, 0.25, 0.2275], ["In", 0.5, 0.5, 0.2275], ["In", 0.75, 0.75, 0.2275], ["P", 0.125, 0.375, 0.1895], ["P", 0.375, 0.125, 0.1895], ["P", 0.125, 0.875, 0.1895], ["P", 0.375, 0.625, 0.1895], ["P", 0.625, 0.375, 0.1895], ["P", 0.875, 0.125, 0.1895], ["P", 0.625, 0.875, 0.1895], ["P", 0.875, 0.625, 0.1895], ["In", 0.0, 0.25, 0.1516], ["In", 0.25, 0.0, 0.1516], ["In", 0.0, 0.75, 0.1516], ["In", 0.25, 0.5, 0.1516], ["In", 0.5, 0.25, 0.1516], ["In", 0.75, 0.0, 0.1516], ["In", 0.5, 0.75, 0.1516], ["In", 0.75, 0.5, 0.1516], ["P", 0.125, 0.125, 0.1137], ["P", 0.375, 0.375, 0.1137], ["P", 0.125, 0.625, 0.1137], ["P", 0.375, 0.875, 0.1137], ["P", 0.625, 0.125, 0.1137], ["P", 0.875, 0.375, 0.1137], ["P", 0.625, 0.625, 0.1137], ["P", 0.875, 0.875, 0.1137], ["In", 0.9961, 0.9994, 0.073], ["In", 0.2524, 0.2497, 0.0746], ["In", 0.0047, 0.4996, 0.0733], ["In", 0.249, 0.748, 0.0748], ["In", 0.5036, 0.9984, 0.0744], ["In", 0.7609, 0.2402, 0.0753], ["In", 0.4999, 0.5021, 0.0767], ["In", 0.742, 0.7592, 0.0739], ["P", 0.1414, 0.3806, 0.0339], ["P", 0.3787, 0.1243, 0.0362], ["P", 0.118, 0.8656, 0.036], ["P", 0.3873, 0.6344, 0.0381], ["P", 0.6267, 0.3673, 0.0418], ["P", 0.8755, 0.1235, 0.0312], ["P", 0.635, 0.8959, 0.0322], ["P", 0.8775, 0.6378, 0.0362], ["In", 0.0311, 0.2356, 0.9969], ["In", 0.245, 0.998, 0.001], ["In", 0.993, 0.7583, 0.9906], ["In", 0.3058, 0.4809, 0.9992], ["In", 0.5135, 0.2454, 0.9991], ["In", 0.7383, 0.0369, 0.9802], ["In", 0.4824, 0.7917, 0.9989], ["In", 0.7464, 0.5016, 0.0083], ["O", 0.2637, 0.8798, 0.6003], ["Ca", 0.7757, 0.0086, 0.4376], ["O", 0.9302, 0.5466, 0.6765], ["Ca", 0.1749, 0.0827, 0.5571], ["Ca", 0.0008, 0.264, 0.7838], ["Ca", 0.2624, 0.4781, 0.434], ["O", 0.5543, 0.5222, 0.4184], ["Ca", 0.9492, 0.4002, 0.8531], ["Ca", 0.1729, 0.7412, 0.5739], ["Ca", 0.6175, 0.758, 0.6132], ["O", 0.7128, 0.3254, 0.4246], ["O", 0.9719, 0.3396, 0.9581], ["O", 0.6641, 0.3597, 0.6714], ["O", 0.8508, 0.098, 0.941], ["Ca", 0.5774, 0.0141, 0.9094], ["Ca", 0.6299, 0.9074, 0.8301], ["Ca", 0.2762, 0.2349, 0.4805], ["O", 0.6748, 0.914, 0.9457], ["O", 0.5534, 0.5797, 0.8894], ["O", 0.8474, 0.8966, 0.4848], ["Ca", 0.5172, 0.9431, 0.7367], ["Ca", 0.1302, 0.2392, 0.6346], ["Ca", 0.7752, 0.9861, 0.7549], ["Ca", 0.6635, 0.0506, 0.5902], ["Ca", 0.9322, 0.991, 0.5939], ["Ca", 0.0194, 0.392, 0.7054], ["Ca", 0.9948, 0.8376, 0.7797], ["Ca", 0.2498, 0.8391, 0.7265], ["Ca", 0.5311, 0.7119, 0.4272], ["O", 0.5677, 0.727, 0.8109], ["Ca", 0.9756, 0.0558, 0.6997], ["Ca", 0.6054, 0.3069, 0.6192], ["O", 0.2548, 0.2424, 0.5384], ["Ca", 0.6277, 0.7436, 0.9167], ["O", 0.9175, 0.2156, 0.8344], ["Ca", 0.9032, 0.0225, 0.8351], ["O", 0.1925, 0.4792, 0.4901], ["Ca", 0.0391, 0.7519, 0.9055], ["O", 0.7141, 0.4782, 0.9581], ["O", 0.5185, 0.8582, 0.6527], ["O", 0.993, 0.2274, 0.6745], ["O", 0.1111, 0.1045, 0.3998], ["O", 0.9297, 0.4443, 0.4226], ["Ca", 0.2075, 0.7991, 0.8299], ["O", 0.1435, 0.8326, 0.4428], ["O", 0.7787, 0.0816, 0.7021], ["Ca", 0.2308, 0.4219, 0.769], ["O", 0.1282, 0.5983, 0.4123], ["Ca", 0.613, 0.1885, 0.7011], ["Ca", 0.7502, 0.2243, 0.8589], ["O", 0.6848, 0.8428, 0.7206], ["Ca", 0.892, 0.773, 0.626], ["Ca", 0.707, 0.9424, 0.6679], ["O", 0.6148, 0.1073, 0.4069], ["O", 0.1654, 0.0053, 0.7094], ["Ca", 0.9826, 0.8269, 0.5207], ["O", 0.9143, 0.3236, 0.5103], ["Ca", 0.9962, 0.4709, 0.4788], ["O", 0.5292, 0.8611, 0.8805], ["Ca", 0.6708, 0.4905, 0.8532], ["Ca", 0.0301, 0.0411, 0.9317], ["Ca", 0.4441, 0.2321, 0.5461], ["O", 0.3771, 0.3613, 0.4002], ["Ca", 0.7953, 0.288, 0.9428], ["Ca", 0.1793, 0.6734, 0.4795], ["O", 0.239, 0.3785, 0.6617], ["O", 0.4292, 0.3781, 0.9768], ["Ca", 0.4506, 0.6984, 0.8566], ["Ca", 0.8882, 0.2584, 0.5655], ["O", 0.129, 0.5311, 0.7316], ["O", 0.7923, 0.332, 0.6089], ["O", 0.6311, 0.1248, 0.6414], ["Ca", 0.1839, 0.4129, 0.5432], ["O", 0.4686, 0.3677, 0.5853], ["O", 0.6072, 0.0277, 0.7815], ["Ca", 0.9168, 0.7639, 0.4464], ["O", 0.0361, 0.1587, 0.5879], ["O", 0.0896, 0.4291, 0.8121], ["O", 0.9112, 0.3923, 0.7538], ["O", 0.6537, 0.5836, 0.7354], ["O", 0.0027, 0.6329, 0.9546], ["Ca", 0.3524, 0.461, 0.6205], ["Ca", 0.6874, 0.9456, 0.5157], ["O", 0.3859, 0.4907, 0.7416], ["Ca", 0.7853, 0.4879, 0.6457], ["Ca", 0.4088, 0.8908, 0.5551], ["O", 0.0729, 0.9991, 0.5149], ["O", 0.4235, 0.7822, 0.734], ["Ca", 0.9986, 0.255, 0.4165], ["O", 0.2696, 0.5479, 0.9521], ["Ca", 0.1498, 0.0591, 0.7638], ["Ca", 0.7464, 0.5082, 0.4101], ["O", 0.1735, 0.2455, 0.7518], ["O", 0.224, 0.7316, 0.8865], ["O", 0.651, 0.3299, 0.8224], ["O", 0.0446, 0.7029, 0.8211], ["Ca", 0.7353, 0.4208, 0.7717], ["O", 0.7382, 0.7005, 0.4217], ["Ca", 0.2736, 0.1723, 0.6991], ["O", 0.9088, 0.1375, 0.4493], ["O", 0.4804, 0.8996, 0.4248], ["Ca", 0.3504, 0.8645, 0.4714], ["O", 0.8158, 0.7215, 0.8975], ["O", 0.5008, 0.6887, 0.9567], ["O", 0.023, 0.5293, 0.889], ["O", 0.4678, 0.7286, 0.5807], ["O", 0.3127, 0.6416, 0.8185], ["Ca", 0.7958, 0.6661, 0.7055], ["O", 0.3439, 0.8776, 0.9753], ["O", 0.1761, 0.3015, 0.4334], ["O", 0.5083, 0.9026, 0.5029], ["O", 0.9622, 0.0385, 0.7688], ["O", 0.6908, 0.0923, 0.4826], ["Ca", 0.2855, 0.5359, 0.6953], ["O", 0.2576, 0.1055, 0.6449], ["O", 0.1841, 0.8849, 0.7798], ["O", 0.7518, 0.8942, 0.6087], ["O", 0.2776, 0.7569, 0.5231], ["Ca", 0.9884, 0.5559, 0.7774], ["O", 0.8042, 0.5608, 0.8124], ["Ca", 0.163, 0.936, 0.6506], ["Ca", 0.9121, 0.0825, 0.5049], ["Ca", 0.1614, 0.569, 0.8488], ["O", 0.4505, 0.0871, 0.7022], ["O", 0.1381, 0.1109, 0.9745], ["O", 0.9933, 0.8091, 0.5779], ["Ca", 0.3906, 0.6157, 0.545], ["Ca", 0.0538, 0.6646, 0.6992], ["O", 0.9913, 0.9355, 0.8787], ["Ca", 0.7143, 0.709, 0.7772], ["Ca", 0.83, 0.9179, 0.9107], ["Ca", 0.546, 0.4464, 0.7125], ["Ca", 0.4396, 0.0407, 0.6421], ["O", 0.3394, 0.6824, 0.4397], ["O", 0.3042, 0.0524, 0.4688], ["Ca", 0.5258, 0.3345, 0.4364], ["Ca", 0.3155, 0.7251, 0.9373], ["O", 0.2492, 0.5535, 0.5774], ["O", 0.9831, 0.8726, 0.951], ["O", 0.9634, 0.9306, 0.652], ["Ca", 0.363, 0.7501, 0.6348], ["Ca", 0.8556, 0.5509, 0.922], ["Ca", 0.544, 0.715, 0.6948], ["Ca", 0.52, 0.5061, 0.9419], ["O", 0.9927, 0.6622, 0.4896], ["Ca", 0.8133, 0.2224, 0.658], ["O", 0.813, 0.8595, 0.8064], ["Ca", 0.1261, 0.0155, 0.4549], ["Ca", 0.5632, 0.2096, 0.7898], ["O", 0.7361, 0.6755, 0.6497], ["O", 0.8863, 0.8934, 0.4007], ["O", 0.4351, 0.5869, 0.6607], ["O", 0.719, 0.0351, 0.8679], ["Ca", 0.5036, 0.0662, 0.4675], ["Ca", 0.8702, 0.7117, 0.8427], ["Ca", 0.4344, 0.6452, 0.7744], ["O", 0.606, 0.3041, 0.7457], ["O", 0.8109, 0.0794, 0.5549], ["Ca", 0.7762, 0.2574, 0.4741], ["O", 0.6238, 0.1701, 0.9641], ["O", 0.4638, 0.2582, 0.4842], ["O", 0.9334, 0.7138, 0.7419], ["Ca", 0.097, 0.4801, 0.9412], ["O", 0.4916, 0.0602, 0.5702], ["O", 0.791, 0.3845, 0.8893], ["O", 0.2096, 0.7506, 0.6753]]}, "definitions": "The barrier for holes is the channel's valence edge less the insulator's, and that for electrons is the insulator's conduction edge less the channel's. By our own rule, the glass's valence edge passes over one filled level for every 20 anions, which in oxides usually puts it 0.2 to 0.7 eV under the highest, and with nitrogen can put it further. Its conduction edge passes over up to as many empty levels that are spread over fewer than ten atoms.", "run_times": ["r²SCAN and HSE06 on the channel's crystal in our DFT code (8 atoms): 28 s on 16 vCPUs (AMD EPYC).", "melt, quench and vibrations of the glass with PET-MAD, 6 runs (112 atoms): 1,870 to 2,284 s each on 4 vCPUs (AMD EPYC).", "r²SCAN relaxation of the glass in our DFT code, 6 runs (112 atoms): 133 to 741 s each on 16 vCPUs (AMD EPYC).", "levels of the glass in our DFT code, once with HSE06 and twice with dielectric-dependent PBE0, 6 runs (112 atoms): 326 to 710 s each on 16 vCPUs (AMD EPYC, Intel Xeon).", "melt and quench of the insulator on the channel with PET-MAD, 10 runs (254 atoms): 542 to 1,240 s each on 16 vCPUs (AMD EPYC, Intel Xeon).", "r²SCAN relaxation of the stack in our DFT code, 10 runs (254 atoms): 349 to 692 s each on 16 vCPUs (AMD EPYC, Intel Xeon)."]}